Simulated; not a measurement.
{"formula": "InSb", "space_group": "P6_3mc", "property": "point defect", "of": {"defect": "In on Sb's site"}, "method": {"name": "HSE06 supercell at one k-point, with the atoms held where r²SCAN+rVV10 left them after a search in PBEsol, and corrected for its size", "program": "VASP 6.6.1, with our DFT code for the band gap and the permittivities, and pydefect 0.10.1 for the correction", "known_error": "This sort of defect wasn't checked systematically, but donors' levels deeper than 0.1 eV were 0.3 eV from measured ones on average, and anion vacancies' 0.5 eV."}, "notes": ["Only the nearest neighbours are listed, so longer bonds may be left out.", "The remaining notes are on the crystal's structure and ground state.", "A real form can lie above another if it is made at high pressure or temperature. DFT can also misrank two forms, as r²SCAN puts rutile above anatase, and hcp Co above bcc.", "With spin–orbit coupling a gap in r²SCAN+rVV10 is usually too narrow, so it needn't be nearer the real one than the gap without."], "caution": "Some of these results are doubtful; see the notes after them.", "structure": {"cell": {"a": 4.597, "c": 7.575}, "sites": [["In", "2b", "1/3", "2/3", 0], ["Sb", "2b", "1/3", "2/3", 0.3737]], "relaxed_in": "r²SCAN+rVV10", "starting_structure": "a calculated one from the Materials Project"}, "values": {"host_band_gap_eV": 0.37, "stable_charges": null, "transition_levels": [{"charges": "0/-1", "above_valence_band_eV": null, "below_conduction_band_eV": null}]}, "ground_state": {"method": "r²SCAN+rVV10", "program": "our DFT code", "energy_above_hull_meV_per_atom": 9, "magnetic_order": "none"}, "notes_on_the_results": {"notes": ["Charges from +2 to −2 were calculated, in a supercell of 48 atoms whose images lie 11.9 Å apart. There, at one mean-value k-point, away from Γ, VASP relaxed 15 defect structures with PBEsol, and then, with r²SCAN+rVV10, the best at each charge that the defect held. A relaxation stops, often at its first step in the second functional, once it is predicted to gain under 4 meV more in the first or 8 meV in the second, and that gain is counted. One that runs out of steps may have up to 50 meV left. The size correction (after Kumagai and Oba) uses a static permittivity of 14.0 to 15.3 by axis, from our DFT code's perturbation theory with r²SCAN. That functional gives this crystal a direct gap of only 0.14 eV, so the permittivity is a rough one, from a coarse k-mesh that avoids the points of high symmetry.", "VASP then ran HSE06 on four of the defect's structures and on the perfect cell, with the atoms held. Those are the states that were stable in r²SCAN or might become so, and the hybrid hasn't tested any other charge. The valence-band top is the perfect cell's highest level, moved by r²SCAN's step from its k-point to the true top, and the gap of 0.4 eV is HSE06's by our DFT code. Spin–orbit coupling is left out, and may narrow that gap by up to a few tenths of an eV.", "A carrier is widely spread in the hybrid. In so small a cell its exchange with itself and the size correction then make its level too deep, so that isn't settled.", "As the Fermi level rises through the gap, the defect's charge seems to go from 0 to −1. (0/−1) isn't settled, and came out 0.26 eV above the valence-band top and 0.11 eV below the conduction-band bottom. No positive state was found to be stable in the gap (though the crossing (+1/0) lies only 0.01 eV inside the valence band).", "Counting from the valence-band top, the study from r²SCAN+rVV10's energies, in the same gap, has (0/−1) at 0.09 eV; (−1/−2) at 0.35 eV.", "At a charge of −1, with one unpaired electron and 37% of the atoms' spin on two In, it has 4 In at 2.71 to 2.80 Å, where Sb had 4 In at 2.82 Å. At a charge of 0, it has 4 In at 2.71 to 2.93 Å, where Sb had 4 In at 2.82 Å.", "At a charge of 0 and −1 a carrier has a wide orbital, which in so small a cell gains up to 0.08 eV too much by exchange with itself, so it may be bound that much less.", "The remaining notes are on the crystal's structure and ground state.", "The crystal lies 9 meV per atom above another structure of this formula, a measured one (COD 9008853) in space group F-43m.", "In r²SCAN+rVV10, a gap as narrow as this crystal's is often half the real one, or less."]}, "run_times": {"this_property": ["Our DFT code, r²SCAN single point, 2 runs (4 atoms): 12 s (75 k-points) and 14 s (320 k-points) on 4 vCPUs (Intel Xeon).", "Our DFT code, r²SCAN single point with band energies, 3 runs (4 atoms, 196 k-points): from 5 s (bands at 4 k-points) to 25 s (bands at 90 k-points) on 4 vCPUs, summing to 43 s.", "Our DFT code, HSE06 single point (4 atoms, 144 k-points): 15 s on 16 vCPUs (AMD EPYC).", "Our DFT code, HSE06 single point with band energies, 2 runs (4 atoms, 144 k-points, bands at 3 k-points): 29 to 39 s each on 16 vCPUs.", "Our DFT code, r²SCAN DFPT permittivity and Born charges with their ground state (4 atoms, 75 k-points): 98 s on 4 vCPUs (AMD EPYC).", "Our DFT code, r²SCAN DFPT Γ-point phonons with their ground state (4 atoms, 75 k-points): 3.7 min on 4 vCPUs (AMD EPYC).", "pydefect, finite-size charge corrections, 18 runs: 2 to 3 s each on 4 vCPUs (AMD EPYC), summing to 40 s.", "Its runs, timed or not, include those on the perfect crystal, and the semilocal search for the defect's structures."]}}